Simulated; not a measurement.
{"guest": "Br", "face": "TaSi₂(10-12)", "about": "Br in place of Si, from the face inwards. That bears on whether it gathers at the face of a growing film of TaSi2, or is buried in it. The face was cut from the crystal with a = 4.80, c = 6.59 Å, with Si outermost.", "method": "Plane-wave PAW DFT in VASP 6.6.1, with its usual datasets at 450 eV. rev-vdW-DF2 made the structures, from the proposals of the learned potential PET-MAD. RPBE, BEEF-vdW and r²SCAN+rVV10 are single points on those, with all lengths scaled to each one's own lattice. The face is an ideal one, in a small cell with no other defect, and energies are electronic unless they say otherwise. The slab is Ta24Si52, 10.2 Å thick with its lowest 24 atoms held, in a cell of 1.02 nm² by 23.9 Å. Its k-mesh is 2×2 shifted for structures and 4×3 shifted for energies, which are extrapolated from a Gaussian smearing of 0.2 eV, and have a dipole correction. The slab's runs have no spin, and each state was tested for a magnet from one start in rev-vdW-DF2. As the clean slab relaxed, an atom moved by 0.37 Å from the ideal cut. Against rev-vdW-DF2's, lengths are +0.6% in RPBE, +0.0% in BEEF-vdW, -0.5% in r²SCAN+rVV10. The guest is counted from HBr less ½ H2, in the gas, and the atom that it replaces from solid Si, which needn't be in equilibrium with this compound.", "search": "One Si atom was replaced in each of 4 of its planes. At each site, PET-MAD relaxed 32 starts up to 1.5 Å off the site, and DFT the lowest one or two that stayed within 2.4 Å of it and left the other atoms on theirs. Any structure in which whole planes of the film had slid was set aside, even if lower, since these values are for the unfaulted film. The guest may be lower between the atoms, on top of the face, or where a neighbour has filled the site, none of which is sought here, and nor is any barrier.", "known_errors": ["Our check against measurements, mostly quoted ones, had only lone atoms in pure metals, with no halogen and only two on a lattice site. It added the interstitials' zero-point energies. For the deepest H's energy against the enthalpy of solution in the bulk, in 14 cases (H), rev-vdW-DF2 was off by a mean 0.11 eV (24% of their mean size), and by 21% in the changes between them, which met our mark. The first figure is 42% in RPBE, 52% in BEEF-vdW and 23% in r²SCAN+rVV10. For the face's state against the deepest, beside the enthalpy of segregation, in 15 cases (C, S, Si and H), rev-vdW-DF2 was off by a mean 0.29 eV (23% of their mean size), and by 56% in the changes between them, which missed our mark. The first figure is 25% in RPBE, 25% in BEEF-vdW and 30% in r²SCAN+rVV10. Those on a lattice site were off by 0.70 eV (50%) and 0.75 eV (79%), against measurements that we had marked beforehand as weak.", "In random samples, the differences between a case's states and tops moved by a mean 0.01 eV (1% of their mean size) and at most 0.10 eV, in 174 cases, with two more k-points each way in rev-vdW-DF2. Lone atoms' formation energies then moved by a mean 0.01 eV (1% of their mean size) and at most 0.14 eV, in 171 cases. The Bader charges' grid wasn't tested.", "Our DFT code, a second code with its own datasets, differed on the energies between states and tops by a mean 0.02 eV (1% of their mean size) and at most 0.14 eV, in 122 cases, and in r²SCAN+rVV10 by a mean 0.02 eV (1% of their mean size) and at most 0.15 eV, in 122 cases. It didn't repeat the formation energies.", "On lattice sites, a larger slab moved those differences in rev-vdW-DF2 by a mean 0.11 eV (13% of their mean size) and at most 0.53 eV, in 18 cases, and the formation energies by a mean 0.09 eV (5% of their mean size) and at most 0.59 eV, in 20 cases.", "Between the atoms, a larger slab moved those differences in rev-vdW-DF2 by a mean 0.08 eV (4% of their mean size) and at most 0.37 eV, in 9 cases, and the formation energies by a mean 0.05 eV (4% of their mean size) and at most 0.20 eV, in 9 cases.", "With three times the starts, on the same potential, 1 of 119 states and 1 of 15 tops were new or over 0.05 eV lower."], "sites": [{"site_under_the_outermost_atoms_Å": 0.0, "the_guest_lies": "beside or over the vacancy, rather than in it", "formation_energy_eV": {"rev-vdW-DF2": -1.0, "RPBE": -0.54, "BEEF-vdW": -0.86, "r²SCAN+rVV10": -1.0, "range": "0.46 eV, 54% of their mean size", "signs": "agree"}, "energy_over_that_at_4.2_Å_eV": {"rev-vdW-DF2": -4.23, "RPBE": -4.58, "BEEF-vdW": -4.63, "r²SCAN+rVV10": -4.65, "range": "0.42 eV, 9% of their mean size", "signs": "agree"}, "in_rev-vdW-DF2": {"move_off_the_site_Å": 1.72, "height_over_the_clean_face's_outermost_atoms_Å": 1.03, "nearest_neighbours_Å": {"Ta": [2.65, 2.66]}, "bader_charge_e": -0.55, "largest_move_of_a_film_atom_Å": 0.12, "it_and_its_neighbours_Å": "Br 0.00 0.00 1.03; Ta 1.25 1.49 -0.77; Ta -0.05 -1.53 -1.15"}}, {"site_under_the_outermost_atoms_Å": 0.4, "the_guest_lies": "beside or over the vacancy, rather than in it", "formation_energy_eV": {"rev-vdW-DF2": -1.24, "RPBE": -0.72, "BEEF-vdW": -1.06, "r²SCAN+rVV10": -1.26, "range": "0.54 eV, 50% of their mean size", "signs": "agree"}, "energy_over_that_at_4.2_Å_eV": {"rev-vdW-DF2": -4.46, "RPBE": -4.76, "BEEF-vdW": -4.83, "r²SCAN+rVV10": -4.91, "range": "0.45 eV, 9% of their mean size", "signs": "agree"}, "in_rev-vdW-DF2": {"move_off_the_site_Å": 1.63, "height_over_the_clean_face's_outermost_atoms_Å": 0.59, "nearest_neighbours_Å": {"Ta": [2.63, 2.7]}, "bader_charge_e": -0.55, "largest_move_of_a_film_atom_Å": 0.15, "it_and_its_neighbours_Å": "Br 0.00 0.00 0.59; Ta -1.25 1.45 -1.21; Ta -0.04 -1.64 -1.56"}}, {"site_under_the_outermost_atoms_Å": 1.9, "outcome": "No minimum was found with the guest on that site. DFT's starts ended 1 with the guest over 2.4 Å from the site and 1 with one of the film's atoms moved by over 1.5 Å."}, {"site_under_the_outermost_atoms_Å": 4.2, "the_guest_lies": "in the site", "formation_energy_eV": {"rev-vdW-DF2": 3.23, "RPBE": 4.04, "BEEF-vdW": 3.77, "r²SCAN+rVV10": 3.65, "range": "0.81 eV, 22% of their mean size", "signs": "agree"}, "in_rev-vdW-DF2": {"move_off_the_site_Å": 0.04, "height_over_the_clean_face's_outermost_atoms_Å": -4.14, "nearest_neighbours_Å": {"Ta": [2.59, 2.67, 2.7, 2.74, 2.92], "Si": [2.78, 2.79, 2.79, 2.92, 2.93]}, "bader_charge_e": -0.66, "largest_move_of_a_film_atom_Å": 0.26, "it_and_its_neighbours_Å": "Br 0.00 0.00 -4.14; Ta -0.09 0.23 -1.56; Ta -1.29 -0.90 -6.30; Ta 2.30 -1.13 -3.30; Ta -0.08 2.12 -5.87; Si 1.22 -2.04 -5.56; Si -0.01 2.64 -3.22; Si 2.41 1.09 -5.03; Ta -2.54 -1.15 -3.28; Si -0.19 -2.29 -2.33; Si -2.60 1.02 -5.00"}}], "run_times": ["a search with the learned potential PET-MAD, 5 runs (76 atoms): 59 to 130 s each on 16 vCPUs (AMD EPYC).", "rev-vdW-DF2 single point on a slab in our DFT code, 4 runs (76 atoms): 46 to 85 s each on 16 vCPUs (AMD EPYC, Intel Xeon).", "r²SCAN+rVV10 single point on a slab in our DFT code, 4 runs (76 atoms): 83 to 201 s each on 16 vCPUs (AMD EPYC, Intel Xeon)."]}